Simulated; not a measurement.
{"material": "amorphous Zn₀.₈Y₀.₂O₁.₁ on GaN", "family": "amorphous insulators on GaN and silicon carbide", "design": {"channel": "GaN", "host": "Zn", "guest": "Y", "share": 0.2, "nitrogen": 0}, "what": "one periodic stack of amorphous Zn₀.₈Y₀.₂O₁.₁ and GaN(0001), with two interfaces", "formula": "Ga120Y12Zn48H18N120O75", "method": "Quenched from the melt with the learned potential PET-MAD, and partly relaxed in r²SCAN with the channel's inner planes held. The barriers use this stack's line-up, HSE06 edges for the channel, and dielectric-dependent PBE0 edges for the vibrating glass. The channel is two mirrored halves, whose backs are capped with hydrogen and face each other across a gap.", "check_against_measurements": {"summary": "Barriers for holes were compared with 18 photoemission values from three groups, mostly of simple oxides on GaN. A change of insulator within one group's values was 0.63 eV off, against 1.03 eV for predicting no change, but among the metal oxides alone it was hardly better than predicting no change. Barriers for electrons failed the same check (1.6 eV off, no better than no change), and oxynitrides, the interface's own dipole and the other properties are unchecked.", "properties": {"barrier for holes": {"bar": "missed, with an error in a change of 0.63 eV, where 0.5 was allowed and predicting no change gives 1.03", "least_change_taken_as_resolved": "0.65 eV"}}, "failed": {"barrier for electrons": "an error in a change of 1.63 eV, against a bar of 0.50 and 1.60 for predicting no change"}}, "known_limit": "Against 12 measured cases on GaN and SiC, ten of this method's conduction edges were within about 0.8 eV, as often high as low. MgO's was about 3 eV too low, and that of an oxide of Al and Ti 1.5 eV too high. So a change in the barrier for electrons between insulators was no better than predicting none.", "caveats": ["By our own rule, a cell is partly crystallised if its cations' strongest Bragg peak is over half a perfect crystal's. Glassy ones have 0.15 to 0.4 of it, and some lie between.", "The hybrid's gaps of these glasses can miss those of real films by about 2 eV either way. Silica's is 9.9 eV against a measured 8.9 (Afanas'ev and Stesmans, 2000), and MgO's barriers on GaN are 2.3 eV for holes and 0.1 for electrons, against a measured 1.2 and 2.8 (Supardan and colleagues, 2019)."], "against_photoemission": "This very pair wasn't compared. In the check's ZnO on GaN, the barrier for holes is 0.71 eV below one group's measured value. This design may miss by another amount.", "quench_ps": 13.8, "partly_crystallised": false, "strongest_bragg_peak_of_the_cations": 0.297, "barriers_ev": {"electrons": -0.325, "holes": 0.809}, "r2scan_gap_at_one_k_point_ev": 1.568, "largest_force_left_ev_angstrom": 0.036, "structure_from_learned_potential": {"lattice_angstrom": [[9.567, 5.524, 0.0], [-9.567, 5.524, 0.0], [0.0, 0.0, 47.266]], "sites_fractional": [["Ga", 0.9964, 0.4998, 0.5937], ["Ga", 0.1696, 0.8347, 0.5929], ["Ga", 0.0005, 0.0002, 0.5946], ["Ga", 0.1628, 0.3346, 0.5923], ["Ga", 0.3319, 0.6697, 0.5928], ["Ga", 0.3287, 0.1655, 0.5925], ["Ga", 0.4939, 0.5014, 0.5927], ["Ga", 0.6664, 0.8342, 0.5937], ["Ga", 0.5025, 0.0041, 0.5935], ["Ga", 0.6626, 0.3363, 0.5942], ["Ga", 0.8319, 0.667, 0.5931], ["Ga", 0.8319, 0.1647, 0.5936], ["N", 0.1638, 0.6661, 0.5798], ["N", 0.3352, 0.0016, 0.5797], ["N", 0.1628, 0.1664, 0.5798], ["N", 0.3295, 0.5021, 0.5793], ["N", 0.5011, 0.8365, 0.5802], ["N", 0.496, 0.3346, 0.5801], ["N", 0.6641, 0.6668, 0.5802], ["N", 0.8337, 0.9986, 0.5804], ["N", 0.6673, 0.1711, 0.5806], ["N", 0.8297, 0.4998, 0.5801], ["N", 0.0009, 0.8344, 0.5805], ["N", 0.9952, 0.3329, 0.5797], ["Ga", 0.1661, 0.6663, 0.5386], ["Ga", 0.3338, 0.0001, 0.5385], ["Ga", 0.1658, 0.1663, 0.5386], ["Ga", 0.3329, 0.5003, 0.5383], ["Ga", 0.5004, 0.8339, 0.5387], ["Ga", 0.4998, 0.3335, 0.5387], ["Ga", 0.6665, 0.6668, 0.5387], ["Ga", 0.8337, 0.9998, 0.5389], ["Ga", 0.6669, 0.1675, 0.539], ["Ga", 0.8329, 0.4997, 0.5388], ["Ga", 0.0002, 0.8338, 0.5389], ["Ga", 0.9991, 0.3333, 0.5386], ["N", 0.0, 0.5, 0.5251], ["N", 0.1667, 0.8333, 0.5251], ["N", 0.0, 0.0, 0.5251], ["N", 0.1667, 0.3333, 0.5251], ["N", 0.3333, 0.6667, 0.5251], ["N", 0.3333, 0.1667, 0.5251], ["N", 0.5, 0.5, 0.5251], ["N", 0.6667, 0.8333, 0.5251], ["N", 0.5, 0.0, 0.5251], ["N", 0.6667, 0.3333, 0.5251], ["N", 0.8333, 0.6667, 0.5251], ["N", 0.8333, 0.1667, 0.5251], ["Ga", 0.0, 0.5, 0.4837], ["Ga", 0.1667, 0.8333, 0.4837], ["Ga", 0.0, 0.0, 0.4837], ["Ga", 0.1667, 0.3333, 0.4837], ["Ga", 0.3333, 0.6667, 0.4837], ["Ga", 0.3333, 0.1667, 0.4837], ["Ga", 0.5, 0.5, 0.4837], ["Ga", 0.6667, 0.8333, 0.4837], ["Ga", 0.5, 0.0, 0.4837], ["Ga", 0.6667, 0.3333, 0.4837], ["Ga", 0.8333, 0.6667, 0.4837], ["Ga", 0.8333, 0.1667, 0.4837], ["N", 0.1667, 0.6667, 0.4702], ["N", 0.3333, 1.0, 0.4702], ["N", 0.1667, 0.1667, 0.4702], ["N", 0.3333, 0.5, 0.4702], ["N", 0.5, 0.8333, 0.4702], ["N", 0.5, 0.3333, 0.4702], ["N", 0.6667, 0.6667, 0.4702], ["N", 0.8333, 1.0, 0.4702], ["N", 0.6667, 0.1667, 0.4702], ["N", 0.8333, 0.5, 0.4702], ["N", 0.0, 0.8333, 0.4702], ["N", 1.0, 0.3333, 0.4702], ["Ga", 0.1667, 0.6667, 0.4288], ["Ga", 0.3333, 1.0, 0.4288], ["Ga", 0.1667, 0.1667, 0.4288], ["Ga", 0.3333, 0.5, 0.4288], ["Ga", 0.5, 0.8333, 0.4288], ["Ga", 0.5, 0.3333, 0.4288], ["Ga", 0.6667, 0.6667, 0.4288], ["Ga", 0.8333, 1.0, 0.4288], ["Ga", 0.6667, 0.1667, 0.4288], ["Ga", 0.8333, 0.5, 0.4288], ["Ga", 0.0, 0.8333, 0.4288], ["Ga", 1.0, 0.3333, 0.4288], ["N", 0.0, 0.5, 0.4152], ["N", 0.1667, 0.8333, 0.4152], ["N", 0.0, 0.0, 0.4152], ["N", 0.1667, 0.3333, 0.4152], ["N", 0.3333, 0.6667, 0.4152], ["N", 0.3333, 0.1667, 0.4152], ["N", 0.5, 0.5, 0.4152], ["N", 0.6667, 0.8333, 0.4152], ["N", 0.5, 0.0, 0.4152], ["N", 0.6667, 0.3333, 0.4152], ["N", 0.8333, 0.6667, 0.4152], ["N", 0.8333, 0.1667, 0.4152], ["Ga", 0.0, 0.5, 0.3738], ["Ga", 0.1667, 0.8333, 0.3738], ["Ga", 0.0, 0.0, 0.3738], ["Ga", 0.1667, 0.3333, 0.3738], ["Ga", 0.3333, 0.6667, 0.3738], ["Ga", 0.3333, 0.1667, 0.3738], ["Ga", 0.5, 0.5, 0.3738], ["Ga", 0.6667, 0.8333, 0.3738], ["Ga", 0.5, 0.0, 0.3738], ["Ga", 0.6667, 0.3333, 0.3738], ["Ga", 0.8333, 0.6667, 0.3738], ["Ga", 0.8333, 0.1667, 0.3738], ["N", 0.1667, 0.6667, 0.3603], ["N", 0.3333, 1.0, 0.3603], ["N", 0.1667, 0.1667, 0.3603], ["N", 0.3333, 0.5, 0.3603], ["N", 0.5, 0.8333, 0.3603], ["N", 0.5, 0.3333, 0.3603], ["N", 0.6667, 0.6667, 0.3603], ["N", 0.8333, 1.0, 0.3603], ["N", 0.6667, 0.1667, 0.3603], ["N", 0.8333, 0.5, 0.3603], ["N", 0.0, 0.8333, 0.3603], ["N", 1.0, 0.3333, 0.3603], ["H", 0.3333, 1.0, 0.3387], ["H", 0.1667, 0.1667, 0.3387], ["H", 0.3333, 0.5, 0.3387], ["H", 0.5, 0.8333, 0.3387], ["H", 0.6667, 0.6667, 0.3387], ["H", 0.6667, 0.1667, 0.3387], ["H", 0.8333, 0.5, 0.3387], ["H", 0.0, 0.8333, 0.3387], ["H", 1.0, 0.3333, 0.3387], ["Ga", 0.003, 0.5009, 0.9996], ["Ga", 0.1664, 0.8309, 0.9994], ["Ga", 0.999, 0.9975, 0.9998], ["Ga", 0.1728, 0.3346, 0.9994], ["Ga", 0.3354, 0.6656, 0.002], ["Ga", 0.3341, 0.1648, 0.999], ["Ga", 0.505, 0.4995, 0.9993], ["Ga", 0.6681, 0.836, 0.9988], ["Ga", 0.5009, 0.9987, 0.9992], ["Ga", 0.6675, 0.3282, 0.0007], ["Ga", 0.8338, 0.6669, 0.9987], ["Ga", 0.8414, 0.1693, 0.9976], ["N", 0.1671, 0.6658, 0.0139], ["N", 0.3337, 0.9984, 0.0128], ["N", 0.1682, 0.1658, 0.013], ["N", 0.3382, 0.4987, 0.0138], ["N", 0.5016, 0.8343, 0.0138], ["N", 0.5013, 0.3307, 0.0133], ["N", 0.6692, 0.6683, 0.0128], ["N", 0.8347, 0.0018, 0.013], ["N", 0.6707, 0.1634, 0.0129], ["N", 0.8342, 0.4994, 0.0126], ["N", 1.0, 0.8306, 0.0133], ["N", 0.0055, 0.3355, 0.0128], ["Ga", 0.1664, 0.6667, 0.055], ["Ga", 0.3335, 0.9999, 0.0544], ["Ga", 0.167, 0.1666, 0.0544], ["Ga", 0.334, 0.4993, 0.0549], ["Ga", 0.5009, 0.8341, 0.0549], ["Ga", 0.4999, 0.3329, 0.0546], ["Ga", 0.6672, 0.6672, 0.0543], ["Ga", 0.8333, 0.0005, 0.0543], ["Ga", 0.6675, 0.1657, 0.0544], ["Ga", 0.8337, 0.5004, 0.0544], ["Ga", 0.9999, 0.8329, 0.0546], ["Ga", 0.0006, 0.3333, 0.0543], ["N", 0.0, 0.5, 0.0685], ["N", 0.1667, 0.8333, 0.0685], ["N", 0.0, 0.0, 0.0685], ["N", 0.1667, 0.3333, 0.0685], ["N", 0.3333, 0.6667, 0.0685], ["N", 0.3333, 0.1667, 0.0685], ["N", 0.5, 0.5, 0.0685], ["N", 0.6667, 0.8333, 0.0685], ["N", 0.5, 0.0, 0.0685], ["N", 0.6667, 0.3333, 0.0685], ["N", 0.8333, 0.6667, 0.0685], ["N", 0.8333, 0.1667, 0.0685], ["Ga", 0.0, 0.5, 0.1099], ["Ga", 0.1667, 0.8333, 0.1099], ["Ga", 0.0, 0.0, 0.1099], ["Ga", 0.1667, 0.3333, 0.1099], ["Ga", 0.3333, 0.6667, 0.1099], ["Ga", 0.3333, 0.1667, 0.1099], ["Ga", 0.5, 0.5, 0.1099], ["Ga", 0.6667, 0.8333, 0.1099], ["Ga", 0.5, 0.0, 0.1099], ["Ga", 0.6667, 0.3333, 0.1099], ["Ga", 0.8333, 0.6667, 0.1099], ["Ga", 0.8333, 0.1667, 0.1099], ["N", 0.1667, 0.6667, 0.1234], ["N", 0.3333, 1.0, 0.1234], ["N", 0.1667, 0.1667, 0.1234], ["N", 0.3333, 0.5, 0.1234], ["N", 0.5, 0.8333, 0.1234], ["N", 0.5, 0.3333, 0.1234], ["N", 0.6667, 0.6667, 0.1234], ["N", 0.8333, 1.0, 0.1234], ["N", 0.6667, 0.1667, 0.1234], ["N", 0.8333, 0.5, 0.1234], ["N", 0.0, 0.8333, 0.1234], ["N", 1.0, 0.3333, 0.1234], ["Ga", 0.1667, 0.6667, 0.1648], ["Ga", 0.3333, 1.0, 0.1648], ["Ga", 0.1667, 0.1667, 0.1648], ["Ga", 0.3333, 0.5, 0.1648], ["Ga", 0.5, 0.8333, 0.1648], ["Ga", 0.5, 0.3333, 0.1648], ["Ga", 0.6667, 0.6667, 0.1648], ["Ga", 0.8333, 1.0, 0.1648], ["Ga", 0.6667, 0.1667, 0.1648], ["Ga", 0.8333, 0.5, 0.1648], ["Ga", 0.0, 0.8333, 0.1648], ["Ga", 1.0, 0.3333, 0.1648], ["N", 0.0, 0.5, 0.1784], ["N", 0.1667, 0.8333, 0.1784], ["N", 0.0, 0.0, 0.1784], ["N", 0.1667, 0.3333, 0.1784], ["N", 0.3333, 0.6667, 0.1784], ["N", 0.3333, 0.1667, 0.1784], ["N", 0.5, 0.5, 0.1784], ["N", 0.6667, 0.8333, 0.1784], ["N", 0.5, 0.0, 0.1784], ["N", 0.6667, 0.3333, 0.1784], ["N", 0.8333, 0.6667, 0.1784], ["N", 0.8333, 0.1667, 0.1784], ["Ga", 0.0, 0.5, 0.2198], ["Ga", 0.1667, 0.8333, 0.2198], ["Ga", 0.0, 0.0, 0.2198], ["Ga", 0.1667, 0.3333, 0.2198], ["Ga", 0.3333, 0.6667, 0.2198], ["Ga", 0.3333, 0.1667, 0.2198], ["Ga", 0.5, 0.5, 0.2198], ["Ga", 0.6667, 0.8333, 0.2198], ["Ga", 0.5, 0.0, 0.2198], ["Ga", 0.6667, 0.3333, 0.2198], ["Ga", 0.8333, 0.6667, 0.2198], ["Ga", 0.8333, 0.1667, 0.2198], ["N", 0.1667, 0.6667, 0.2333], ["N", 0.3333, 1.0, 0.2333], ["N", 0.1667, 0.1667, 0.2333], ["N", 0.3333, 0.5, 0.2333], ["N", 0.5, 0.8333, 0.2333], ["N", 0.5, 0.3333, 0.2333], ["N", 0.6667, 0.6667, 0.2333], ["N", 0.8333, 1.0, 0.2333], ["N", 0.6667, 0.1667, 0.2333], ["N", 0.8333, 0.5, 0.2333], ["N", 0.0, 0.8333, 0.2333], ["N", 1.0, 0.3333, 0.2333], ["H", 0.3333, 1.0, 0.2549], ["H", 0.1667, 0.1667, 0.2549], ["H", 0.3333, 0.5, 0.2549], ["H", 0.5, 0.8333, 0.2549], ["H", 0.6667, 0.6667, 0.2549], ["H", 0.6667, 0.1667, 0.2549], ["H", 0.8333, 0.5, 0.2549], ["H", 0.0, 0.8333, 0.2549], ["H", 1.0, 0.3333, 0.2549], ["Zn", 0.9613, 0.7216, 0.818], ["Zn", 0.4346, 0.951, 0.715], ["O", 0.2753, 0.0489, 0.8514], ["Zn", 0.1521, 0.6591, 0.6527], ["O", 0.4888, 0.8218, 0.6901], ["O", 0.6654, 0.8311, 0.6338], ["Y", 0.8283, 0.5041, 0.6643], ["Zn", 0.6555, 0.6604, 0.6487], ["O", 0.8284, 0.6698, 0.6323], ["O", 0.5047, 0.6539, 0.9165], ["O", 0.3336, 0.5055, 0.8626], ["O", 0.8367, 0.7895, 0.9067], ["O", 0.8132, 0.9044, 0.6917], ["Zn", 0.4565, 0.2933, 0.7739], ["Zn", 0.9964, 0.836, 0.9409], ["Zn", 0.357, 0.5173, 0.9435], ["Zn", 0.0927, 0.7956, 0.7159], ["Zn", 0.4901, 0.8184, 0.943], ["O", 0.1861, 0.342, 0.9595], ["O", 0.0044, 0.5095, 0.9593], ["O", 0.3421, 0.3087, 0.9029], ["Y", 0.2041, 0.682, 0.7861], ["Zn", 0.3467, 0.9465, 0.8299], ["O", 0.6438, 0.3439, 0.7879], ["O", 0.998, 0.9905, 0.9614], ["O", 0.9006, 0.6942, 0.7333], ["O", 0.0212, 0.7087, 0.6777], ["O", 0.2075, 0.4774, 0.7757], ["O", 0.3354, 0.1627, 0.9594], ["Zn", 0.9245, 0.0969, 0.7721], ["O", 0.9744, 0.9581, 0.7786], ["O", 0.7968, 0.6428, 0.791], ["Zn", 0.4759, 0.3319, 0.6487], ["O", 0.737, 0.4362, 0.9078], ["Y", 0.5114, 0.3266, 0.9335], ["O", 0.2792, 0.1431, 0.7837], ["Y", 0.1031, 0.3713, 0.7157], ["O", 0.4793, 0.5052, 0.6323], ["O", 0.0819, 0.7044, 0.8812], ["O", 0.4295, 0.7587, 0.7825], ["Zn", 0.6067, 0.9562, 0.8427], ["O", 0.9887, 0.4995, 0.6326], ["Zn", 0.8505, 0.118, 0.8919], ["O", 0.1833, 0.8409, 0.6323], ["Zn", 0.1532, 0.0741, 0.7535], ["O", 0.8585, 0.1958, 0.7914], ["O", 0.4526, 0.4653, 0.7981], ["Zn", 0.6496, 0.8813, 0.7169], ["Zn", 0.9956, 0.0495, 0.7063], ["O", 0.8314, 0.6626, 0.9583], ["Zn", 0.6895, 0.7132, 0.9377], ["O", 0.0946, 0.2136, 0.8268], ["O", 0.9574, 0.4169, 0.737], ["O", 0.8238, 0.2845, 0.846], ["Zn", 0.8397, 0.9975, 0.6534], ["O", 0.3477, 0.5235, 0.7212], ["Zn", 0.8299, 0.4902, 0.9461], ["Y", 0.2519, 0.6621, 0.878], ["Zn", 0.9676, 0.4732, 0.8329], ["Y", 0.4484, 0.594, 0.763], ["O", 0.3343, 0.6807, 0.632], ["O", 0.0043, 0.9948, 0.6349], ["Y", 0.1265, 0.0349, 0.8179], ["O", 0.3484, 0.8175, 0.9155], ["O", 0.3457, 0.309, 0.6785], ["Zn", 0.3395, 0.0069, 0.6506], ["Zn", 0.4827, 0.9829, 0.8947], ["O", 0.168, 0.8397, 0.8074], ["Zn", 0.6789, 0.1478, 0.9444], ["Y", 0.642, 0.4969, 0.8233], ["Zn", 0.3138, 0.6723, 0.7065], ["O", 0.6708, 0.3176, 0.9612], ["O", 0.4185, 0.0675, 0.687], ["Y", 0.8588, 0.6275, 0.8832], ["O", 0.671, 0.6457, 0.8582], ["Zn", 0.3063, 0.5026, 0.6502], ["Zn", 0.32, 0.9848, 0.939], ["Zn", 0.9986, 0.3716, 0.7747], ["Zn", 0.1831, 0.6691, 0.9423], ["Zn", 0.0292, 0.3563, 0.9413], ["Zn", 0.3494, 0.1715, 0.7077], ["Zn", 0.5005, 0.8389, 0.6501], ["O", 0.6459, 0.3395, 0.6339], ["O", 0.8607, 0.1978, 0.9584], ["O", 0.5102, 0.4929, 0.9601], ["O", 0.046, 0.1746, 0.7395], ["Zn", 0.7733, 0.7182, 0.7085], ["O", 0.3167, 0.1568, 0.6316], ["Zn", 0.9781, 0.3191, 0.6535], ["O", 0.6585, 0.8402, 0.9601], ["O", 0.1605, 0.821, 0.9599], ["Zn", 0.2098, 0.3707, 0.891], ["O", 0.2523, 0.7803, 0.7299], ["Y", 0.1476, 0.1467, 0.9338], ["O", 0.9749, 0.5276, 0.7901], ["O", 0.1838, 0.5307, 0.6782], ["Zn", 0.8314, 0.7831, 0.764], ["O", 0.4255, 0.8695, 0.8585], ["O", 0.1693, 0.571, 0.8308], ["O", 0.4625, 0.1388, 0.9066], ["Zn", 0.4724, 0.46, 0.7054], ["O", 0.4692, 0.3289, 0.7334], ["O", 0.1528, 0.9689, 0.9143], ["O", 0.0345, 0.2061, 0.902], ["O", 0.6604, 0.7366, 0.741], ["Zn", 0.5134, 0.5929, 0.8808], ["O", 0.0321, 0.2027, 0.6797], ["Zn", 0.6706, 0.1767, 0.6526], ["Zn", 0.133, 0.9008, 0.877], ["O", 0.3314, 0.6596, 0.9632], ["Zn", 0.009, 0.83, 0.6492], ["O", 0.5005, 0.0003, 0.9594], ["O", 0.5124, 0.0118, 0.6334], ["O", 0.5957, 0.995, 0.7383], ["O", 0.7853, 0.9995, 0.8546], ["O", 0.1666, 0.5018, 0.9128], ["Zn", 0.8124, 0.8484, 0.8683], ["Y", 0.2532, 0.4275, 0.8201], ["Y", 0.8207, 0.4908, 0.7592], ["Zn", 0.6624, 0.2354, 0.8188], ["Zn", 0.9068, 0.1759, 0.8317], ["O", 0.8243, 0.146, 0.6326], ["O", 0.6573, 0.5618, 0.6834], ["O", 0.852, 0.552, 0.8407], ["O", 0.9743, 0.8615, 0.8478], ["O", 0.155, 0.3382, 0.631], ["Zn", 0.6943, 0.2822, 0.8803], ["O", 0.6878, 0.1185, 0.9015], ["O", 0.8177, 0.3126, 0.6755], ["Zn", 0.3973, 0.2075, 0.8748], ["Zn", 0.17, 0.1912, 0.6536], ["Zn", 0.5482, 0.9579, 0.776], ["O", 0.5723, 0.2998, 0.8508], ["O", 0.1473, 0.0048, 0.7152], ["O", 0.5424, 0.033, 0.812]]}, "structure_after_r2scan": {"lattice_angstrom": [[9.567, 5.524, 0.0], [-9.567, 5.524, 0.0], [0.0, 0.0, 47.266]], "sites_fractional": [["Ga", 0.996, 0.4991, 0.5937], ["Ga", 0.1699, 0.8342, 0.5933], ["Ga", 0.0003, 0.9991, 0.595], ["Ga", 0.1626, 0.3339, 0.5924], ["Ga", 0.332, 0.6694, 0.5931], ["Ga", 0.3285, 0.1645, 0.5928], ["Ga", 0.4937, 0.501, 0.5931], ["Ga", 0.6668, 0.8338, 0.5944], ["Ga", 0.5027, 0.0036, 0.5939], ["Ga", 0.6624, 0.3357, 0.5945], ["Ga", 0.8316, 0.6661, 0.5934], ["Ga", 0.8317, 0.1637, 0.5936], ["N", 0.164, 0.6657, 0.5799], ["N", 0.3355, 0.001, 0.5799], ["N", 0.1627, 0.1657, 0.58], ["N", 0.3296, 0.5019, 0.5795], ["N", 0.5016, 0.8362, 0.5805], ["N", 0.4958, 0.3342, 0.5804], ["N", 0.6641, 0.6665, 0.5804], ["N", 0.8338, 0.9977, 0.5805], ["N", 0.6671, 0.1706, 0.5807], ["N", 0.8294, 0.4992, 0.5802], ["N", 0.001, 0.8335, 0.5807], ["N", 0.9952, 0.3324, 0.5798], ["Ga", 0.1661, 0.6663, 0.5387], ["Ga", 0.3339, 0.0001, 0.5386], ["Ga", 0.1658, 0.1662, 0.5387], ["Ga", 0.3329, 0.5003, 0.5384], ["Ga", 0.5006, 0.834, 0.5389], ["Ga", 0.4998, 0.3336, 0.5389], ["Ga", 0.6664, 0.6669, 0.5389], ["Ga", 0.8337, 0.9996, 0.539], ["Ga", 0.6668, 0.1675, 0.5391], ["Ga", 0.8327, 0.4997, 0.5389], ["Ga", 0.0002, 0.8337, 0.539], ["Ga", 0.9992, 0.3333, 0.5387], ["N", 0.0, 0.5, 0.5251], ["N", 0.1667, 0.8333, 0.5251], ["N", 0.0, 0.0, 0.5251], ["N", 0.1667, 0.3333, 0.5251], ["N", 0.3333, 0.6667, 0.5251], ["N", 0.3333, 0.1667, 0.5251], ["N", 0.5, 0.5, 0.5251], ["N", 0.6667, 0.8333, 0.5251], ["N", 0.5, 0.0, 0.5251], ["N", 0.6667, 0.3333, 0.5251], ["N", 0.8333, 0.6667, 0.5251], ["N", 0.8333, 0.1667, 0.5251], ["Ga", 0.0, 0.5, 0.4837], ["Ga", 0.1667, 0.8333, 0.4837], ["Ga", 0.0, 0.0, 0.4837], ["Ga", 0.1667, 0.3333, 0.4837], ["Ga", 0.3333, 0.6667, 0.4837], ["Ga", 0.3333, 0.1667, 0.4837], ["Ga", 0.5, 0.5, 0.4837], ["Ga", 0.6667, 0.8333, 0.4837], ["Ga", 0.5, 0.0, 0.4837], ["Ga", 0.6667, 0.3333, 0.4837], ["Ga", 0.8333, 0.6667, 0.4837], ["Ga", 0.8333, 0.1667, 0.4837], ["N", 0.1667, 0.6667, 0.4702], ["N", 0.3333, 1.0, 0.4702], ["N", 0.1667, 0.1667, 0.4702], ["N", 0.3333, 0.5, 0.4702], ["N", 0.5, 0.8333, 0.4702], ["N", 0.5, 0.3333, 0.4702], ["N", 0.6667, 0.6667, 0.4702], ["N", 0.8333, 1.0, 0.4702], ["N", 0.6667, 0.1667, 0.4702], ["N", 0.8333, 0.5, 0.4702], ["N", 0.0, 0.8333, 0.4702], ["N", 1.0, 0.3333, 0.4702], ["Ga", 0.1667, 0.6667, 0.4288], ["Ga", 0.3333, 1.0, 0.4288], ["Ga", 0.1667, 0.1667, 0.4288], ["Ga", 0.3333, 0.5, 0.4288], ["Ga", 0.5, 0.8333, 0.4288], ["Ga", 0.5, 0.3333, 0.4288], ["Ga", 0.6667, 0.6667, 0.4288], ["Ga", 0.8333, 1.0, 0.4288], ["Ga", 0.6667, 0.1667, 0.4288], ["Ga", 0.8333, 0.5, 0.4288], ["Ga", 0.0, 0.8333, 0.4288], ["Ga", 1.0, 0.3333, 0.4288], ["N", 0.0, 0.5, 0.4152], ["N", 0.1667, 0.8333, 0.4152], ["N", 0.0, 0.0, 0.4152], ["N", 0.1667, 0.3333, 0.4152], ["N", 0.3333, 0.6667, 0.4152], ["N", 0.3333, 0.1667, 0.4152], ["N", 0.5, 0.5, 0.4152], ["N", 0.6667, 0.8333, 0.4152], ["N", 0.5, 0.0, 0.4152], ["N", 0.6667, 0.3333, 0.4152], ["N", 0.8333, 0.6667, 0.4152], ["N", 0.8333, 0.1667, 0.4152], ["Ga", 0.0, 0.5, 0.3738], ["Ga", 0.1667, 0.8333, 0.3738], ["Ga", 0.0, 0.0, 0.3738], ["Ga", 0.1667, 0.3333, 0.3738], ["Ga", 0.3333, 0.6667, 0.3738], ["Ga", 0.3333, 0.1667, 0.3738], ["Ga", 0.5, 0.5, 0.3738], ["Ga", 0.6667, 0.8333, 0.3738], ["Ga", 0.5, 0.0, 0.3738], ["Ga", 0.6667, 0.3333, 0.3738], ["Ga", 0.8333, 0.6667, 0.3738], ["Ga", 0.8333, 0.1667, 0.3738], ["N", 0.1667, 0.6667, 0.3603], ["N", 0.3333, 1.0, 0.3603], ["N", 0.1667, 0.1667, 0.3603], ["N", 0.3333, 0.5, 0.3603], ["N", 0.5, 0.8333, 0.3603], ["N", 0.5, 0.3333, 0.3603], ["N", 0.6667, 0.6667, 0.3603], ["N", 0.8333, 1.0, 0.3603], ["N", 0.6667, 0.1667, 0.3603], ["N", 0.8333, 0.5, 0.3603], ["N", 0.0, 0.8333, 0.3603], ["N", 1.0, 0.3333, 0.3603], ["H", 0.3333, 1.0, 0.3387], ["H", 0.1667, 0.1667, 0.3387], ["H", 0.3333, 0.5, 0.3387], ["H", 0.5, 0.8333, 0.3387], ["H", 0.6667, 0.6667, 0.3387], ["H", 0.6667, 0.1667, 0.3387], ["H", 0.8333, 0.5, 0.3387], ["H", 0.0, 0.8333, 0.3387], ["H", 1.0, 0.3333, 0.3387], ["Ga", 0.0026, 0.5007, 0.9997], ["Ga", 0.1661, 0.8309, 0.9996], ["Ga", 0.9994, 0.9982, 0.0001], ["Ga", 0.1724, 0.3351, 0.9997], ["Ga", 0.3354, 0.6663, 0.0023], ["Ga", 0.334, 0.1654, 0.9991], ["Ga", 0.504, 0.4999, 0.9997], ["Ga", 0.6679, 0.8363, 0.9993], ["Ga", 0.5007, 0.9993, 0.9996], ["Ga", 0.6669, 0.3287, 0.001], ["Ga", 0.8337, 0.6675, 0.999], ["Ga", 0.8407, 0.1697, 0.9982], ["N", 0.1667, 0.6659, 0.014], ["N", 0.3333, 0.9989, 0.0129], ["N", 0.1685, 0.1666, 0.0132], ["N", 0.3377, 0.4994, 0.014], ["N", 0.5017, 0.835, 0.0141], ["N", 0.501, 0.3312, 0.0134], ["N", 0.669, 0.6686, 0.013], ["N", 0.835, 0.0022, 0.0132], ["N", 0.6703, 0.1641, 0.0132], ["N", 0.8342, 0.4999, 0.0127], ["N", 0.0001, 0.8311, 0.0134], ["N", 0.0054, 0.3359, 0.0131], ["Ga", 0.1663, 0.6667, 0.055], ["Ga", 0.3334, 1.0, 0.0544], ["Ga", 0.1671, 0.1668, 0.0545], ["Ga", 0.3338, 0.4994, 0.055], ["Ga", 0.5009, 0.8342, 0.0549], ["Ga", 0.4997, 0.3329, 0.0547], ["Ga", 0.6671, 0.6672, 0.0544], ["Ga", 0.8334, 0.0006, 0.0544], ["Ga", 0.6674, 0.1658, 0.0545], ["Ga", 0.8337, 0.5005, 0.0545], ["Ga", 0.9999, 0.8329, 0.0546], ["Ga", 0.0006, 0.3335, 0.0544], ["N", 0.0, 0.5, 0.0685], ["N", 0.1667, 0.8333, 0.0685], ["N", 0.0, 0.0, 0.0685], ["N", 0.1667, 0.3333, 0.0685], ["N", 0.3333, 0.6667, 0.0685], ["N", 0.3333, 0.1667, 0.0685], ["N", 0.5, 0.5, 0.0685], ["N", 0.6667, 0.8333, 0.0685], ["N", 0.5, 0.0, 0.0685], ["N", 0.6667, 0.3333, 0.0685], ["N", 0.8333, 0.6667, 0.0685], ["N", 0.8333, 0.1667, 0.0685], ["Ga", 0.0, 0.5, 0.1099], ["Ga", 0.1667, 0.8333, 0.1099], ["Ga", 0.0, 0.0, 0.1099], ["Ga", 0.1667, 0.3333, 0.1099], ["Ga", 0.3333, 0.6667, 0.1099], ["Ga", 0.3333, 0.1667, 0.1099], ["Ga", 0.5, 0.5, 0.1099], ["Ga", 0.6667, 0.8333, 0.1099], ["Ga", 0.5, 0.0, 0.1099], ["Ga", 0.6667, 0.3333, 0.1099], ["Ga", 0.8333, 0.6667, 0.1099], ["Ga", 0.8333, 0.1667, 0.1099], ["N", 0.1667, 0.6667, 0.1234], ["N", 0.3333, 1.0, 0.1234], ["N", 0.1667, 0.1667, 0.1234], ["N", 0.3333, 0.5, 0.1234], ["N", 0.5, 0.8333, 0.1234], ["N", 0.5, 0.3333, 0.1234], ["N", 0.6667, 0.6667, 0.1234], ["N", 0.8333, 1.0, 0.1234], ["N", 0.6667, 0.1667, 0.1234], ["N", 0.8333, 0.5, 0.1234], ["N", 0.0, 0.8333, 0.1234], ["N", 1.0, 0.3333, 0.1234], ["Ga", 0.1667, 0.6667, 0.1648], ["Ga", 0.3333, 1.0, 0.1648], ["Ga", 0.1667, 0.1667, 0.1648], ["Ga", 0.3333, 0.5, 0.1648], ["Ga", 0.5, 0.8333, 0.1648], ["Ga", 0.5, 0.3333, 0.1648], ["Ga", 0.6667, 0.6667, 0.1648], ["Ga", 0.8333, 1.0, 0.1648], ["Ga", 0.6667, 0.1667, 0.1648], ["Ga", 0.8333, 0.5, 0.1648], ["Ga", 0.0, 0.8333, 0.1648], ["Ga", 1.0, 0.3333, 0.1648], ["N", 0.0, 0.5, 0.1784], ["N", 0.1667, 0.8333, 0.1784], ["N", 0.0, 0.0, 0.1784], ["N", 0.1667, 0.3333, 0.1784], ["N", 0.3333, 0.6667, 0.1784], ["N", 0.3333, 0.1667, 0.1784], ["N", 0.5, 0.5, 0.1784], ["N", 0.6667, 0.8333, 0.1784], ["N", 0.5, 0.0, 0.1784], ["N", 0.6667, 0.3333, 0.1784], ["N", 0.8333, 0.6667, 0.1784], ["N", 0.8333, 0.1667, 0.1784], ["Ga", 0.0, 0.5, 0.2198], ["Ga", 0.1667, 0.8333, 0.2198], ["Ga", 0.0, 0.0, 0.2198], ["Ga", 0.1667, 0.3333, 0.2198], ["Ga", 0.3333, 0.6667, 0.2198], ["Ga", 0.3333, 0.1667, 0.2198], ["Ga", 0.5, 0.5, 0.2198], ["Ga", 0.6667, 0.8333, 0.2198], ["Ga", 0.5, 0.0, 0.2198], ["Ga", 0.6667, 0.3333, 0.2198], ["Ga", 0.8333, 0.6667, 0.2198], ["Ga", 0.8333, 0.1667, 0.2198], ["N", 0.1667, 0.6667, 0.2333], ["N", 0.3333, 1.0, 0.2333], ["N", 0.1667, 0.1667, 0.2333], ["N", 0.3333, 0.5, 0.2333], ["N", 0.5, 0.8333, 0.2333], ["N", 0.5, 0.3333, 0.2333], ["N", 0.6667, 0.6667, 0.2333], ["N", 0.8333, 1.0, 0.2333], ["N", 0.6667, 0.1667, 0.2333], ["N", 0.8333, 0.5, 0.2333], ["N", 0.0, 0.8333, 0.2333], ["N", 1.0, 0.3333, 0.2333], ["H", 0.3333, 1.0, 0.2549], ["H", 0.1667, 0.1667, 0.2549], ["H", 0.3333, 0.5, 0.2549], ["H", 0.5, 0.8333, 0.2549], ["H", 0.6667, 0.6667, 0.2549], ["H", 0.6667, 0.1667, 0.2549], ["H", 0.8333, 0.5, 0.2549], ["H", 0.0, 0.8333, 0.2549], ["H", 1.0, 0.3333, 0.2549], ["Zn", 0.9637, 0.7215, 0.8187], ["Zn", 0.4336, 0.9463, 0.7149], ["O", 0.2757, 0.0505, 0.8517], ["Zn", 0.1513, 0.6575, 0.6527], ["O", 0.4866, 0.8166, 0.6904], ["O", 0.6674, 0.8312, 0.6345], ["Y", 0.827, 0.5023, 0.6645], ["Zn", 0.6561, 0.6594, 0.6492], ["O", 0.8281, 0.6678, 0.6326], ["O", 0.5086, 0.6568, 0.9172], ["O", 0.3351, 0.5101, 0.8633], ["O", 0.84, 0.7924, 0.907], ["O", 0.8122, 0.9014, 0.6926], ["Zn", 0.456, 0.2948, 0.7748], ["Zn", 0.9971, 0.8363, 0.9408], ["Zn", 0.3558, 0.5195, 0.9435], ["Zn", 0.0913, 0.7908, 0.7162], ["Zn", 0.4913, 0.8203, 0.9429], ["O", 0.1848, 0.3414, 0.96], ["O", 0.0035, 0.507, 0.9595], ["O", 0.3402, 0.3098, 0.9033], ["Y", 0.2049, 0.6831, 0.7866], ["Zn", 0.3486, 0.9504, 0.8299], ["O", 0.6441, 0.3457, 0.7886], ["O", 0.0018, 0.9916, 0.9618], ["O", 0.8987, 0.6903, 0.7337], ["O", 0.0203, 0.7052, 0.6779], ["O", 0.2102, 0.4797, 0.7775], ["O", 0.3359, 0.1636, 0.9595], ["Zn", 0.9213, 0.0939, 0.7709], ["O", 0.9733, 0.9579, 0.7792], ["O", 0.8003, 0.6429, 0.7916], ["Zn", 0.4743, 0.331, 0.6488], ["O", 0.7363, 0.4384, 0.9083], ["Y", 0.5116, 0.3305, 0.9338], ["O", 0.2783, 0.1439, 0.7848], ["Y", 0.0935, 0.3636, 0.7144], ["O", 0.4787, 0.5044, 0.6328], ["O", 0.0821, 0.7058, 0.8836], ["O", 0.4306, 0.7573, 0.784], ["Zn", 0.6064, 0.9555, 0.8426], ["O", 0.9878, 0.4981, 0.6327], ["Zn", 0.8527, 0.1266, 0.8904], ["O", 0.184, 0.8397, 0.6327], ["Zn", 0.1539, 0.0745, 0.7543], ["O", 0.8627, 0.1956, 0.7915], ["O", 0.4532, 0.4661, 0.7988], ["Zn", 0.6493, 0.8789, 0.7171], ["Zn", 0.9977, 0.0441, 0.7062], ["O", 0.8312, 0.6633, 0.9587], ["Zn", 0.6932, 0.7177, 0.9376], ["O", 0.0965, 0.2144, 0.8293], ["O", 0.9584, 0.4143, 0.7374], ["O", 0.8217, 0.281, 0.8467], ["Zn", 0.8444, 0.0005, 0.6545], ["O", 0.3406, 0.5178, 0.7219], ["Zn", 0.83, 0.4899, 0.9463], ["Y", 0.2528, 0.6662, 0.8781], ["Zn", 0.9655, 0.4696, 0.833], ["Y", 0.4452, 0.591, 0.7634], ["O", 0.3343, 0.6799, 0.6323], ["O", 0.0051, 0.9924, 0.6352], ["Y", 0.1244, 0.0346, 0.8187], ["O", 0.3516, 0.8229, 0.9159], ["O", 0.3425, 0.3045, 0.6788], ["Zn", 0.3409, 0.0064, 0.6509], ["Zn", 0.4827, 0.9873, 0.8945], ["O", 0.1689, 0.8395, 0.8082], ["Zn", 0.6786, 0.1487, 0.9446], ["Y", 0.6437, 0.5, 0.8237], ["Zn", 0.3102, 0.667, 0.7067], ["O", 0.6689, 0.3187, 0.9616], ["O", 0.4178, 0.0651, 0.6876], ["Y", 0.8588, 0.6282, 0.8836], ["O", 0.6735, 0.6477, 0.8587], ["Zn", 0.3057, 0.5022, 0.6501], ["Zn", 0.3194, 0.9829, 0.9391], ["Zn", 0.0037, 0.3719, 0.7749], ["Zn", 0.1817, 0.6676, 0.9422], ["Zn", 0.0271, 0.3523, 0.9408], ["Zn", 0.3484, 0.1689, 0.7082], ["Zn", 0.5019, 0.8378, 0.6504], ["O", 0.6456, 0.3385, 0.6343], ["O", 0.8585, 0.198, 0.9593], ["O", 0.5059, 0.4911, 0.9607], ["O", 0.047, 0.1728, 0.7391], ["Zn", 0.7692, 0.713, 0.7092], ["O", 0.3172, 0.1556, 0.6319], ["Zn", 0.9779, 0.3187, 0.6525], ["O", 0.6579, 0.8399, 0.9608], ["O", 0.1595, 0.8194, 0.9603], ["Zn", 0.2111, 0.3752, 0.8915], ["O", 0.2517, 0.7769, 0.7304], ["Y", 0.1484, 0.1484, 0.934], ["O", 0.9768, 0.5259, 0.7905], ["O", 0.1815, 0.5269, 0.678], ["Zn", 0.8313, 0.7818, 0.7644], ["O", 0.4262, 0.873, 0.8588], ["O", 0.1678, 0.5708, 0.8321], ["O", 0.4678, 0.1464, 0.9061], ["Zn", 0.4661, 0.4561, 0.7055], ["O", 0.4632, 0.3262, 0.734], ["O", 0.1556, 0.9719, 0.9147], ["O", 0.0322, 0.2178, 0.9042], ["O", 0.6588, 0.7341, 0.7417], ["Zn", 0.5152, 0.5956, 0.8812], ["O", 0.0243, 0.1924, 0.6788], ["Zn", 0.6734, 0.1775, 0.6523], ["Zn", 0.135, 0.9022, 0.8775], ["O", 0.3325, 0.6622, 0.9637], ["Zn", 0.0092, 0.8268, 0.6492], ["O", 0.5003, 0.0017, 0.9599], ["O", 0.5134, 0.0114, 0.6339], ["O", 0.5949, 0.9926, 0.7386], ["O", 0.7849, 0.0002, 0.855], ["O", 0.1748, 0.5096, 0.914], ["Zn", 0.8136, 0.8503, 0.8684], ["Y", 0.2537, 0.4286, 0.8211], ["Y", 0.8214, 0.4893, 0.76], ["Zn", 0.66, 0.2364, 0.8197], ["Zn", 0.9073, 0.1758, 0.8314], ["O", 0.8241, 0.1454, 0.6326], ["O", 0.6541, 0.5577, 0.6838], ["O", 0.8536, 0.5519, 0.8414], ["O", 0.9762, 0.8608, 0.8487], ["O", 0.1552, 0.3368, 0.6312], ["Zn", 0.6866, 0.2799, 0.8815], ["O", 0.6886, 0.12, 0.9021], ["O", 0.82, 0.3119, 0.676], ["Zn", 0.3955, 0.211, 0.8747], ["Zn", 0.1697, 0.189, 0.6534], ["Zn", 0.5477, 0.9553, 0.7765], ["O", 0.5724, 0.3037, 0.8511], ["O", 0.1472, 0.001, 0.7163], ["O", 0.5437, 0.0344, 0.8122]]}, "definitions": "The barrier for holes is the channel's valence edge less the insulator's, and that for electrons is the insulator's conduction edge less the channel's. By our own rule, the glass's valence edge passes over one filled level for every 20 anions, which in oxides usually puts it 0.2 to 0.7 eV under the highest, and with nitrogen can put it further. Its conduction edge passes over up to as many empty levels that are spread over fewer than ten atoms.", "run_times": ["r²SCAN and HSE06 on the channel's crystal (4 atoms): 11 s on 16 vCPUs (Intel Xeon).", "melt, quench and vibrations of the glass with PET-MAD, 6 runs (126 atoms): 2,283 to 2,630 s each on 4 vCPUs (AMD EPYC).", "r²SCAN relaxation of the glass in the DFT code, 6 runs (126 atoms): 142 to 496 s each on 16 vCPUs (Intel Xeon).", "levels of the glass in the DFT code, once with HSE06 and twice with dielectric-dependent PBE0, 6 runs (126 atoms): 652 to 1,145 s each on 16 vCPUs (Intel Xeon).", "melt and quench of the insulator on the channel with PET-MAD, 10 runs (303 atoms): 1,214 to 1,772 s each on 16 vCPUs (AMD EPYC).", "r²SCAN relaxation of the stack in the DFT code, 10 runs (393 atoms): 318 to 1,704 s each on 16 vCPUs (Intel Xeon)."]}